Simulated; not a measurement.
{"formula": "Ca4In3", "space_group": "R-3m", "property": "Bader charges", "method": {"name": "r²SCAN, with Bader's analysis of the density", "program": "our DFT code", "known_error": "In our tests on over 100 crystals, our DFT code's and VASP's mean charges of an element differed by 0.01 e in the median, and by about 0.3 e at most, in perchlorates, where our DFT code's match a calculation with all the electrons."}, "notes": ["Sites are numbered by element in the order of the structure's list, and are given only where an element's atoms differ by 0.05 e or more.", "A Bader charge is not an oxidation state: in a salt it's usually smaller, and in an alloy it also counts how the atoms share the space.", "Our own script averages the atoms' charges, and gives any maximum of the density on a bond between two like atoms of a non-metal or metalloid to those atoms.", "Electrons between the atoms, as in an electride, count as an atom's unless the density has a maximum there."], "caution": "The crystal's structure or ground state is in some doubt; see the notes after the results.", "values": {"mean_charges_e": {"Ca": 1.29, "In": -1.72}, "charges_of_unlike_sites_e": {"In1": -1.05, "In2": -2.06}, "mean_basin_volumes_Å3": {"Ca": 17.6, "In": 51.0}}, "structure": {"cell": {"a": 5.395, "c": 26.554}, "sites": [["Ca", "6c", 0, 0, 0.1259], ["Ca", "6c", 0, 0, 0.3766], ["In", "3a", 0, 0, 0], ["In", "6c", 0, 0, 0.2516]], "relaxed_in": "r²SCAN", "starting_structure": "a calculated one from the Alexandria database"}, "ground_state": {"method": "r²SCAN", "program": "our DFT code", "energy_above_hull_meV_per_atom": 59, "magnetic_order": "none"}, "notes_on_the_results": {"notes": ["The remaining notes are on the crystal's structure and ground state.", "Another structure of this formula, one from Alexandria in space group R-3, lies 35 meV per atom below the crystal."]}, "run_times": {"this_property": ["Our DFT code, r²SCAN single point with Bader charges (7 atoms, 500 k-points): 12 s on 4 vCPUs (AMD EPYC)."]}}